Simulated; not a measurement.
{"material": "amorphous SiO₂/largely crystalline HfO₂ with an oxide layer of 50% Ac and 50% Zr", "family": "dipole layers between amorphous silica and largely crystalline hafnia", "design": {"dopant": "Zr", "codopant": "Ac", "share": 50}, "added_cations_1e14_per_cm2": {"Ac": 3.63, "Zr": 3.63}, "method": "Learned potentials made this structure. NEP89 quenched the two films, and PET-MAD relaxed them, and then, with every mass set to 25 u, melted the middle of the stack at 5000 K, held it at 3200 K for 4.5 ps, cooled it to 1400 K in 9 ps and then to 100 K, and relaxed it. r²SCAN at 500 eV (PAW, Γ point, dipole correction) then relaxed it for up to 12 steps, towards 0.12 eV/Å. Atoms tagged 0 stayed where the potentials put them, and those tagged 2 moved as one body. The undoped stacks' and crystalline oxides' values were calculated beforehand in the DFT code, with the same PAW files. A threshold shift is the vacuum step of a blank, which is the same stack with a layer of HfO₂, less this stack's.", "check_against_measurements": "This method missed its check: for six elements, differences between mean shifts were 0.32 V off, where 0.25 was allowed and predicting no change gives 0.44. That supports a large change's direction, and not its size. The other quantities are unchecked. No measured shift was compared for Ac. No measured shift was compared for Zr.", "limits": "There is no silicon channel, gate metal or fixed charge, and the layer was put at the interface by hand. The potentials have no explicit long-range electrostatics. PET-MAD's energies favour large dipoles more than r²SCAN's do, so it probably exaggerates differences between layers. The slab's free faces can set its gap. The melt's height is fixed by an assumed volume for each oxide, which the added thickness mostly repeats.", "note": "This is one small glass. Its step scatters from glass to glass by 0.6 to 1.2 V, depending on the layer, so only the mean of many is a prediction. A state's shares are as the DFT code divides it among the atoms, and another division would give other shares.", "zero_of_the_shifts": "The blank only adds HfO₂ to HfO₂, which should shift nothing, yet its vacuum step lies 0.26 ± 0.05 V from that of the stack with no layer, for an unknown cause. So the zero of these shifts is unsure by about that much, and those from the blank were mostly more negative than the measured ones.", "threshold_shift_of_all_cells_V": {"mean": -0.488, "standard_error": 0.071, "cells": 126, "mean_from_the_stack_with_no_layer": -0.225}, "r2SCAN": {"vacuum_step_hafnia_less_silica_eV": 1.277, "slab_gap_eV": 1.374, "highest_filled_state_shares": {"O": 0.95, "Si": 0.0, "Hf": 0.04, "Zr": 0.0, "Ac": 0.0}, "lowest_empty_state_shares": {"O": 0.44, "Si": 0.56, "Hf": 0.0, "Zr": 0.0, "Ac": 0.0}, "threshold_shift_V": -2.447, "largest_force_left_eV_per_angstrom": 0.106, "dopants": {"Ac": {"effective_coordination_number": 6.29, "oxygen_bond_angstrom": 2.545, "share_of_its_oxygens_on_Si": 0.22, "share_of_its_oxygens_on_Hf": 0.83}, "Zr": {"effective_coordination_number": 4.85, "oxygen_bond_angstrom": 2.054, "share_of_its_oxygens_on_Si": 0.35, "share_of_its_oxygens_on_Hf": 0.65}}, "Si_O_Si_bridges": 43, "oxygens_on_one_Si": 9, "O_O_bonds": 0}, "structure_from_the_learned_potentials": {"cell_angstrom": [10.5, 10.5, 29.0], "elements": "O O O O O Si Si O O O O O O O Si O O Si O O O Si Si Si Si O O Si O O O Si O Si O O O O O O O Si O O O Si O Si O O Si Si O O Si O Si O O Si Si O O O Si O Si O O Si O Si Hf Hf Hf Hf Hf O O O O Hf O O Hf O Hf Hf Hf O O O O Hf O Hf O O O O O O O O O O O O O O O Hf Hf O Hf O Hf O O O Hf O Hf O O O O Hf O Hf O Hf Hf Hf O O O O O O O O O Hf O O O O O Zr O O Zr Ac O O O Zr Zr O O Ac O Ac O Ac", "tags": "1110111100111110000111101000101100000110110110000100000100101100011000012121212121222121221112221112222122112112122122121111221111112122122122111111111111111111111111", "positions_angstrom": [[5.23, 1.106, 13.915], [2.286, 7.515, 10.148], [2.359, 4.84, 9.744], [6.349, 4.383, 5.5], [6.946, 8.938, 9.05], [2.814, 6.09, 10.764], [8.091, 2.959, 13.769], [4.443, 6.285, 10.839], [3.03, 7.819, 5.852], [0.044, 4.913, 8.23], [10.231, 0.408, 9.584], [4.679, 3.25, 12.46], [7.872, 9.908, 11.435], [6.525, 4.864, 11.221], [4.023, 1.884, 13.154], [4.617, 9.996, 6.021], [5.6, 1.878, 5.506], [1.66, 4.864, 8.287], [2.139, 3.711, 7.254], [1.963, 5.716, 12.093], [7.194, 7.35, 11.092], [6.035, 3.364, 11.539], [2.462, 8.778, 9.167], [7.954, 4.515, 5.764], [6.068, 6.265, 10.542], [3.749, 8.804, 8.201], [10.024, 2.492, 7.186], [2.183, 3.877, 5.634], [5.864, 2.636, 10.078], [4.959, 3.397, 7.58], [3.617, 1.034, 11.818], [9.416, 0.92, 15.482], [3.728, 3.622, 5.204], [8.817, 10.15, 5.9], [9.662, 0.844, 5.169], [1.021, 2.878, 5.038], [1.15, 9.013, 8.199], [2.76, 2.025, 14.101], [6.302, 6.38, 8.933], [2.187, 6.271, 7.692], [8.512, 1.38, 14.138], [2.834, 1.104, 10.448], [5.723, 0.973, 7.979], [9.395, 8.554, 9.717], [2.419, 10.109, 10.097], [6.803, 7.678, 8.051], [1.872, 5.429, 5.225], [10.202, 9.527, 8.683], [5.679, 7.827, 6.882], [1.15, 4.068, 14.977], [5.149, 3.364, 5.952], [10.038, 2.383, 5.558], [9.385, 9.998, 7.402], [8.171, 4.303, 7.38], [5.798, 0.552, 6.397], [3.562, 1.838, 9.227], [9.48, 3.697, 8.128], [8.848, 3.365, 5.018], [8.464, 0.093, 16.451], [4.233, 8.568, 6.687], [7.866, 8.703, 10.398], [9.502, 3.008, 9.654], [7.244, 10.468, 6.017], [8.555, 5.945, 5.248], [9.135, 7.288, 5.967], [1.435, 2.08, 10.649], [5.059, 2.245, 8.726], [8.223, 7.359, 7.326], [0.26, 7.228, 6.145], [1.817, 6.752, 6.18], [8.934, 8.699, 5.166], [0.047, 1.858, 9.956], [1.146, 1.437, 23.546], [2.794, 6.915, 18.602], [3.741, 3.188, 22.461], [10.431, 8.372, 19.772], [8.989, 6.688, 22.438], [6.516, 3.273, 19.806], [2.625, 4.936, 22.165], [6.503, 6.818, 19.574], [7.87, 4.938, 22.153], [2.75, 3.193, 18.71], [5.112, 3.192, 23.934], [7.554, 10.182, 23.971], [6.406, 1.436, 23.557], [9.195, 10.012, 20.308], [3.742, 6.689, 22.458], [5.417, 4.994, 19.75], [8.987, 10.187, 22.437], [2.298, 3.185, 23.982], [10.043, 2.329, 16.089], [9.345, 6.596, 20.306], [4.658, 5.936, 14.02], [6.406, 4.937, 23.554], [10.356, 3.187, 23.913], [1.151, 4.935, 23.548], [1.19, 10.241, 20.082], [3.807, 5.062, 18.392], [1.36, 3.212, 20.246], [5.151, 1.444, 21.976], [5.152, 8.438, 21.974], [7.555, 6.688, 23.969], [2.297, 6.688, 23.974], [3.959, 10.153, 20.329], [7.871, 8.437, 22.15], [10.398, 1.441, 21.956], [0.976, 4.396, 18.111], [9.285, 3.365, 20.182], [10.399, 8.441, 21.958], [4.056, 3.263, 20.309], [3.999, 1.437, 18.499], [6.408, 8.435, 23.553], [0.471, 5.335, 16.427], [7.554, 3.189, 23.971], [1.15, 8.438, 23.545], [4.05, 6.793, 20.29], [3.74, 10.191, 22.457], [5.11, 10.191, 23.929], [6.5, 8.846, 17.914], [2.296, 10.188, 23.978], [2.62, 10.304, 18.703], [0.182, 6.466, 14.601], [5.494, 1.533, 19.856], [9.155, 5.628, 17.266], [10.357, 6.689, 23.912], [5.11, 6.689, 23.934], [3.93, 8.606, 15.187], [5.386, 8.565, 19.824], [1.387, 8.629, 18.137], [5.386, 7.712, 14.302], [3.934, 8.608, 18.306], [0.067, 4.926, 19.945], [8.988, 3.188, 22.438], [0.159, 1.53, 19.905], [2.623, 1.44, 22.163], [10.399, 4.936, 21.96], [9.343, 3.889, 13.24], [2.626, 8.441, 22.164], [5.149, 4.942, 21.975], [9.044, 8.36, 18.255], [10.354, 10.193, 23.911], [7.87, 1.437, 22.159], [2.69, 0.147, 16.5], [8.043, 10.192, 18.539], [1.452, 1.578, 18.206], [7.194, 2.597, 12.388], [6.399, 6.855, 15.939], [5.421, 8.868, 12.593], [6.439, 5.01, 17.85], [7.44, 6.917, 17.679], [6.577, 1.259, 18.011], [2.045, 6.493, 16.704], [0.541, 5.008, 13.391], [1.587, 8.678, 15.596], [0.32, 0.202, 15.056], [6.554, 10.243, 20.07], [6.756, 9.367, 14.709], [6.622, 10.29, 13.028], [1.68, 1.904, 15.902], [7.216, 3.536, 14.998], [1.303, 6.659, 19.842], [8.091, 3.186, 17.771], [9.266, 1.316, 18.565], [5.042, 4.602, 15.776], [3.094, 3.105, 16.633], [5.252, 10.493, 16.351]]}, "structure_after_r2SCAN": {"cell_angstrom": [10.5, 10.5, 29.0], "elements": "O O O O O Si Si O O O O O O O Si O O Si O O O Si Si Si Si O O Si O O O Si O Si O O O O O O O Si O O O Si O Si O O Si Si O O Si O Si O O Si Si O O O Si O Si O O Si O Si Hf Hf Hf Hf Hf O O O O Hf O O Hf O Hf Hf Hf O O O O Hf O Hf O O O O O O O O O O O O O O O Hf Hf O Hf O Hf O O O Hf O Hf O O O O Hf O Hf O Hf Hf Hf O O O O O O O O O Hf O O O O O Zr O O Zr Ac O O O Zr Zr O O Ac O Ac O Ac", "tags": "1110111100111110000111101000101100000110110110000100000100101100011000012121212121222121221112221112222122112112122122121111221111112122122122111111111111111111111111", "positions_angstrom": [[5.418, 1.462, 13.793], [2.331, 7.568, 10.128], [2.39, 4.888, 9.726], [6.349, 4.383, 5.5], [6.954, 8.992, 8.975], [2.906, 6.148, 10.718], [8.338, 3.289, 13.624], [4.522, 6.351, 10.752], [3.03, 7.819, 5.852], [0.044, 4.913, 8.23], [10.317, 0.42, 9.533], [4.803, 3.427, 12.19], [8.081, 10.185, 11.169], [6.721, 4.992, 11.126], [4.165, 2.166, 13.065], [4.617, 9.996, 6.021], [5.6, 1.878, 5.506], [1.66, 4.864, 8.287], [2.139, 3.711, 7.254], [2.155, 5.844, 12.087], [7.211, 7.539, 11.087], [6.215, 3.504, 11.41], [2.471, 8.841, 9.176], [7.954, 4.515, 5.764], [6.144, 6.385, 10.568], [3.749, 8.804, 8.201], [10.024, 2.492, 7.186], [2.183, 3.877, 5.634], [6.074, 2.714, 9.967], [4.959, 3.397, 7.58], [3.62, 1.146, 11.882], [9.789, 1.37, 15.323], [3.728, 3.622, 5.204], [8.817, 10.15, 5.9], [9.662, 0.844, 5.169], [1.021, 2.878, 5.038], [1.15, 9.013, 8.199], [2.928, 2.534, 13.961], [6.37, 6.412, 8.949], [2.187, 6.271, 7.692], [8.933, 1.769, 13.906], [2.864, 1.178, 10.505], [5.723, 0.973, 7.979], [9.402, 8.53, 9.674], [2.478, 10.184, 10.082], [6.803, 7.678, 8.051], [1.872, 5.429, 5.225], [10.202, 9.527, 8.683], [5.679, 7.827, 6.882], [1.39, 4.591, 14.953], [5.149, 3.364, 5.952], [10.038, 2.383, 5.558], [9.385, 9.998, 7.402], [8.171, 4.303, 7.38], [5.798, 0.552, 6.397], [3.643, 1.922, 9.313], [9.48, 3.697, 8.128], [8.848, 3.365, 5.018], [8.748, 0.651, 16.292], [4.233, 8.568, 6.687], [7.885, 8.852, 10.334], [9.493, 2.992, 9.634], [7.244, 10.468, 6.017], [8.555, 5.945, 5.248], [9.135, 7.288, 5.967], [1.431, 2.102, 10.657], [5.119, 2.271, 8.744], [8.223, 7.359, 7.326], [0.26, 7.228, 6.145], [1.817, 6.752, 6.18], [8.934, 8.699, 5.166], [0.023, 1.851, 10.025], [1.737, 2.083, 23.389], [3.344, 7.555, 18.436], [4.332, 3.833, 22.304], [10.993, 9.0, 19.609], [9.58, 7.333, 22.28], [7.05, 3.897, 19.658], [3.215, 5.582, 22.008], [7.053, 7.424, 19.451], [8.46, 5.584, 21.996], [3.268, 3.82, 18.546], [5.702, 3.837, 23.777], [8.145, 10.827, 23.814], [6.996, 2.082, 23.4], [9.786, 10.67, 20.16], [4.332, 7.335, 22.301], [5.951, 5.607, 19.594], [9.578, 10.833, 22.28], [2.889, 3.831, 23.825], [10.389, 2.788, 15.892], [9.914, 7.236, 20.158], [5.31, 6.439, 13.696], [6.997, 5.583, 23.397], [10.947, 3.833, 23.756], [1.741, 5.58, 23.39], [1.761, 10.877, 19.922], [4.316, 5.675, 18.216], [1.915, 3.829, 20.086], [5.742, 2.089, 21.818], [5.742, 9.083, 21.817], [8.146, 7.333, 23.811], [2.887, 7.333, 23.817], [4.531, 10.803, 20.155], [8.461, 9.082, 21.993], [10.989, 2.086, 21.799], [1.454, 4.969, 17.947], [9.841, 3.97, 20.026], [10.99, 9.087, 21.801], [4.602, 3.903, 20.141], [4.499, 2.076, 18.332], [6.998, 9.08, 23.395], [0.957, 6.004, 16.336], [8.145, 3.834, 23.813], [1.741, 9.084, 23.388], [4.593, 7.434, 20.118], [4.33, 10.836, 22.3], [5.701, 10.836, 23.772], [7.035, 9.434, 17.811], [2.886, 10.834, 23.821], [3.162, 10.924, 18.535], [0.468, 6.978, 14.477], [6.009, 2.144, 19.702], [9.663, 6.264, 17.196], [10.948, 7.334, 23.755], [5.701, 7.335, 23.777], [4.517, 9.086, 15.044], [5.941, 9.184, 19.683], [1.938, 9.225, 17.992], [5.94, 8.229, 14.087], [4.487, 9.249, 18.135], [0.598, 5.551, 19.792], [9.578, 3.834, 22.281], [0.68, 2.142, 19.741], [3.214, 2.085, 22.006], [10.989, 5.581, 21.803], [9.49, 4.289, 13.05], [3.216, 9.087, 22.007], [5.74, 5.588, 21.818], [9.576, 8.99, 18.133], [10.945, 10.839, 23.754], [8.46, 2.082, 22.002], [3.18, 0.731, 16.327], [8.569, 10.803, 18.44], [1.949, 2.192, 18.038], [7.391, 2.771, 12.272], [6.919, 7.458, 15.775], [5.727, 9.427, 12.384], [6.927, 5.64, 17.69], [7.951, 7.522, 17.542], [7.077, 1.841, 17.924], [2.599, 7.083, 16.524], [0.663, 5.413, 13.372], [2.16, 9.256, 15.382], [0.684, 0.633, 14.947], [7.115, 10.851, 19.974], [7.309, 9.866, 14.381], [6.946, 10.833, 12.8], [2.05, 2.462, 15.848], [7.457, 3.827, 14.847], [1.854, 7.252, 19.655], [8.591, 3.783, 17.631], [9.803, 1.901, 18.374], [5.445, 5.243, 15.679], [3.497, 3.723, 16.437], [5.825, 10.984, 16.241]]}, "run_times": ["melt and quench of 2 cells with the learned potential PET-MAD, 64 runs (166 atoms): 3,029 to 5,940 s each on 4 vCPUs (AMD EPYC, Intel Xeon).", "r²SCAN relaxation, 128 runs (166 atoms): 300 to 3,095 s each on 16 vCPUs (AMD EPYC, Intel Xeon).", "HSE06 single point, 4 runs (166 atoms): 790 to 1,558 s each on 16 vCPUs (AMD EPYC, Intel Xeon)."]}